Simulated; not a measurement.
{"formula": "BeO", "crystal": "BeO", "space_group": "P6_3mc", "property": "how much a point defect lowers the lattice thermal conductivity", "of": {"defect": "Ge on Be's site", "site": "2b (0.3333, 0.6667, 0.0001)", "charge": 0, "unpaired_electrons": 0, "guest's_distance_from_that_site_in_r²SCAN_Å": 0.1, "masses_amu": {"Ge": 72.6, "Be": 9.0}, "1e20_per_cm3_as_percent_of_the_atoms": 0.069}, "series": ["Defects on Be's site in BeO, at a charge of 0, as scatterers of heat", "Ge on Be's site in BeO, at each charge, as a scatterer of heat", "Ge on Be's site in different crystals, at a charge of 0, as a scatterer of heat"], "method": {"programs": "VASP 6.6.1 for the forces, phono3py 4.13 for three-phonon scattering and the Boltzmann equation, FourPhonon 1.3 for four-phonon scattering, and our own scripts for the sum over the three lowest branches, isotope scattering (by Tamura's formula), relaxations, force constants and T-matrix", "steps": ["The defect's spin and starting structure were taken from a separate search of ours in VASP, among several structures. By that search's energies in r²SCAN, set against HSE06's band edges, this is its stable charge for Fermi levels from 5.02 to 7.48 eV above the valence-band top, in a gap of 9.56 eV.", "It was relaxed in r²SCAN in supercells of 72 and 192 sites, and from r²SCAN's structure in HSE06 and in PBEsol in 72, each at that method's own lattice constants. Since one k-point can distort a defect in the small supercell, r²SCAN relaxed it there with 3 symmetric ones, and the force that one alone then leaves was taken out of the other two methods' relaxations. Its distances and stretching constants are given for the large supercell in r²SCAN, and for the small one in the other two.", "In each of those, force constants were calculated for the guest and its first neighbours, and for any far-moved or spin-bearing atoms and their neighbours, by moves of ±0.02 Å, with symmetry used for equivalent atoms. In r²SCAN's small supercell that was done for the nearest 19 atoms, out to about the second neighbours, and every method takes the outer ones' part from there. HSE06 and PBEsol take the change from the small supercell to the large one from r²SCAN. Further out, to about 7 Å, the change in the force constants comes from the defect's strain and the pure crystal's third-order constants.", "Each phonon's rate of scattering is the T-matrix's, which holds to all orders for one defect in an endless crystal (after Mingo and others, 2010). It's averaged over the defect's orientations, multiplied by the concentration, and added to the phonon's other rates. A rate that is given for a frequency is a weighted mean over the phonons within about 12% of it, each scaled to it as the fourth power (or within about 20% and as the square, for the pure crystal's). So near a sharp resonance it can be far from the rate at that very frequency. Mass and bonds interfere, so their separate parts don't add up to the whole. A resonance here is a frequency at which one scattering channel's phase shift rises through an odd multiple of π/2, where that channel scatters as strongly as it can. It may be sharp or very broad, and is counted only if the shift goes on by at least 0.1π before it falls back. The shifts are found with the crystal's spectrum smoothed over about 0.2% of its highest frequency, so a resonance that needs a sharper feature of that spectrum, such as a flat band's edge, isn't counted. In 200 tests on coarser grids of frequencies and wavevectors, 96% gave the same result within 3%. In the others the lowest resonance moved by up to 60%, or was found on only one grid.", "The pure crystal was relaxed in each method, at 0 K and with no thermal expansion. HSE06's was relaxed in r²SCAN with the hybrid's change in the forces and stress added, as found in a supercell of 72 atoms.", "Its harmonic force constants come from moving each atom by ±0.02 Å, in r²SCAN in a supercell of 192 atoms. HSE06's and PBEsol's are those, plus the method's own difference from r²SCAN in 72 atoms. Each supercell has one k-point, away from Γ, and a cutoff of 420 eV. The dipoles' long-range part has VASP's Born charges in PBEsol, and the electronic permittivity in r²SCAN from our DFT code. It's multiplied by 0.97 in HSE06 and 0.87 in PBEsol, as fitted to their distant force constants.", "Its third- and fourth-order constants were fitted to the forces in small, randomly shaken supercells, in r²SCAN and in PBEsol. HSE06 has no fit of its own. It takes r²SCAN's, with the third order multiplied by 1.06, the ratio of the two methods' cubic forces in one shaken supercell.", "The conductivity is the lattice's alone, with three-phonon, four-phonon and natural isotope scattering, and is a mean over directions unless one is named. Relaxation times were summed over a mesh of 10,625 wavevectors, except in the three lowest branches, which our own script summed over 6,000 distinct ones that crowd towards Γ. There the three- and four-phonon rates are interpolated, with the three-phonon ones near Γ calculated on meshes two and four times as fine. For longer waves than were calculated, both are taken to fall as the square of the frequency. What the full solution of the Boltzmann equation adds to the relaxation times' result was taken from a mesh of 2,025 wavevectors, and the tunnelling between branches was added."], "known_error": "This method missed our pass mark against measurements at 300 K. For 11 impurities that give few free carriers, r²SCAN's added thermal resistivity is typically off by a factor of 1.6, either way, where the mark was 1.5. The worst three are off by 2.5 to 3, and the conductivity itself typically by 22%. Of 21 pairs of their samples that differ clearly, 15 are in the right order. A twelfth impurity gave no result. No oxide is in that check. The change in the force constants is cut off beyond the nearest atoms, in every method alike. Against r²SCAN's own forces for a frozen sound wave, on ten dopants, that put the bonds' part of the scattering off by about 10% in the middle of the acoustic band, and by a typical factor of 1.5 (2.7 at worst) at the lowest frequencies tested, either way. Against published calculations of 12 defects, r²SCAN's added resistivity is within 40% for nine. For three shallow dopants it's about two to four times smaller than theirs, which we haven't explained."}, "results": {"r²SCAN": {"mean_conductivity_at_300_K_W_per_m_K": {"pure": 348, "1e17 per cm³": 346, "1e18 per cm³": 336, "1e19 per cm³": 277, "1e20 per cm³": 117, "1e21 per cm³": 24.6}, "defects_per_cm3_that_lower_it_by": {"a tenth": 3.7e+18, "half": 4.7e+19}, "with_1e20_defects_per_cm3": {"fall_at_300_K_percent": 66, "added_thermal_resistivity_at_300_K_m_K_per_kW": 5.6, "conductivity_at_300_K_with_part_of_the_scattering_W_per_m_K": {"the change of mass alone": 185, "the change of the bonds alone": 129}, "other_conductivities_W_per_m_K": {"across c, at 300 K": {"pure": 346, "with_defects": 115}, "along c, at 300 K": {"pure": 353, "with_defects": 122}, "at 200 K": {"pure": 692, "with_defects": 129}, "at 400 K": {"pure": 228, "with_defects": 104}, "at 600 K": {"pure": 131, "with_defects": 79.2}, "with boundaries that limit free paths to 20 nm, at 300 K": {"pure": 55.0, "with_defects": 39.6}, "with boundaries that limit free paths to 100 nm, at 300 K": {"pure": 155, "with_defects": 75.6}, "with boundaries that limit free paths to 1000 nm, at 300 K": {"pure": 291, "with_defects": 103}}, "below_which_half_of_the_heat_is_carried_by_relaxation_times_at_300_K": {"frequency_THz": {"pure": 11}, "free_path_nm": {"pure": 87}}, "mean_scattering_rates_of_phonons_at_300_K_per_ns": {"3 THz": {"by_the_defects": 770, "by_their_mass_alone": 4.4, "by_their_bonds_alone": 16, "in_the_pure_crystal": 11}, "4 THz": {"by_the_defects": 82, "by_their_mass_alone": 27, "by_their_bonds_alone": 300, "in_the_pure_crystal": 22}, "6 THz": {"by_the_defects": 66, "by_their_mass_alone": 390, "by_their_bonds_alone": 140, "in_the_pure_crystal": 56}, "8 THz": {"by_the_defects": 160, "by_their_mass_alone": 94, "by_their_bonds_alone": 120, "in_the_pure_crystal": 85}, "12 THz": {"by_the_defects": 150, "by_their_mass_alone": 51, "by_their_bonds_alone": 130, "in_the_pure_crystal": 73}, "16 THz": {"by_the_defects": 150, "by_their_mass_alone": 64, "by_their_bonds_alone": 150, "in_the_pure_crystal": 89}}}, "lowest_resonance": {"frequency_THz": 2.9}, "the_guest's_neighbours": [{"to": "3 O", "distance_Å": 1.96, "stretching_constant_eV_per_Å2": 9.8}, {"to": "1 O", "distance_Å": 2.23, "stretching_constant_eV_per_Å2": 2.6}], "Be's_neighbours_in_the_pure_crystal": [{"to": "3 O", "distance_Å": 1.64, "stretching_constant_eV_per_Å2": 5.0}, {"to": "1 O", "distance_Å": 1.65, "stretching_constant_eV_per_Å2": 4.6}], "principal_stiffnesses_against_moving_that_atom_alone_eV_per_Å2": {"Ge": [16.5, 16.5, 18.1], "Be in the pure crystal": [15.8, 16.9, 16.9]}}, "HSE06": {"mean_conductivity_at_300_K_W_per_m_K": {"pure": 377, "1e17 per cm³": 376, "1e18 per cm³": 364, "1e19 per cm³": 298, "1e20 per cm³": 124, "1e21 per cm³": 26.1}, "defects_per_cm3_that_lower_it_by": {"a tenth": 3.7e+18, "half": 4.5e+19}, "with_1e20_defects_per_cm3": {"fall_at_300_K_percent": 67, "added_thermal_resistivity_at_300_K_m_K_per_kW": 5.4, "conductivity_at_300_K_with_part_of_the_scattering_W_per_m_K": {"the change of mass alone": 193, "the change of the bonds alone": 138}, "other_conductivities_W_per_m_K": {"across c, at 300 K": {"pure": 374, "with_defects": 122}, "along c, at 300 K": {"pure": 385, "with_defects": 130}, "at 200 K": {"pure": 749, "with_defects": 136}, "at 400 K": {"pure": 249, "with_defects": 111}, "at 600 K": {"pure": 146, "with_defects": 86.1}, "with boundaries that limit free paths to 20 nm, at 300 K": {"pure": 56.8, "with_defects": 40.9}, "with boundaries that limit free paths to 100 nm, at 300 K": {"pure": 162, "with_defects": 78.8}, "with boundaries that limit free paths to 1000 nm, at 300 K": {"pure": 312, "with_defects": 107}}, "below_which_half_of_the_heat_is_carried_by_relaxation_times_at_300_K": {"frequency_THz": {"pure": 11}, "free_path_nm": {"pure": 92}}, "mean_scattering_rates_of_phonons_at_300_K_per_ns": {"3 THz": {"by_the_defects": 670, "by_their_mass_alone": 4.1, "by_their_bonds_alone": 16, "in_the_pure_crystal": 12}, "4 THz": {"by_the_defects": 260, "by_their_mass_alone": 24, "by_their_bonds_alone": 210, "in_the_pure_crystal": 22}, "6 THz": {"by_the_defects": 66, "by_their_mass_alone": 390, "by_their_bonds_alone": 160, "in_the_pure_crystal": 51}, "8 THz": {"by_the_defects": 150, "by_their_mass_alone": 100, "by_their_bonds_alone": 110, "in_the_pure_crystal": 75}, "12 THz": {"by_the_defects": 140, "by_their_mass_alone": 51, "by_their_bonds_alone": 130, "in_the_pure_crystal": 73}, "16 THz": {"by_the_defects": 160, "by_their_mass_alone": 73, "by_their_bonds_alone": 150, "in_the_pure_crystal": 85}}}, "lowest_resonance": {"frequency_THz": 2.8}, "the_guest's_neighbours": [{"to": "3 O"}, {"to": "1 O", "distance_Å": 2.28, "stretching_constant_eV_per_Å2": 2.4}], "Be's_neighbours_in_the_pure_crystal": [{"to": "3 O", "distance_Å": 1.64, "stretching_constant_eV_per_Å2": 5.5}, {"to": "1 O", "distance_Å": 1.65, "stretching_constant_eV_per_Å2": 5.1}], "principal_stiffnesses_against_moving_that_atom_alone_eV_per_Å2": {"Ge": [16.6, 16.6, 18.4], "Be in the pure crystal": [16.7, 17.8, 17.8]}}, "PBEsol": {"no_result": "Set in the endless crystal, the defect's force constants in PBEsol leave one distortion unstable, though the supercell showed no clear instability. So it lies too near an instability for harmonic scattering rates."}}, "structure": {"host": {"cell_in_Å": {"r²SCAN": {"a": 2.693, "c": 4.374}, "HSE06": {"a": 2.684, "c": 4.36}, "PBEsol": {"a": 2.694, "c": 4.376}}, "sites_in_r²SCAN": [["Be", "2b", 0.3333, 0.6667, 0.0001], ["O", "2b", 0.3333, 0.6667, 0.3779]], "starting_structure": "a measured one from the Crystallography Open Database"}, "the_guest's_place_in_r²SCAN_as_fractions_of_the_cell": [0.334, 0.667, 0.023], "nearby_atoms_in_r²SCAN_in_Å_from_the_guest_with_x_along_a_and_y_in_the_plane_of_a_and_b": [["Ge", 0.0, 0.0, 0.0], ["O", 1.55, -0.89, -0.79], ["O", 0.0, 1.79, -0.79], ["O", -1.55, -0.89, -0.79], ["O", 0.0, 0.0, 2.23], ["Be", 1.38, -0.8, 2.24], ["Be", 0.0, 1.59, 2.24], ["Be", -1.38, -0.8, 2.24], ["Be", -1.37, 2.39, -0.11], ["Be", 1.39, -2.38, -0.11], ["Be", 2.75, -0.01, -0.11], ["Be", 1.37, 2.39, -0.11], ["Be", -2.75, -0.01, -0.11], ["Be", -1.39, -2.38, -0.11], ["O", 0.0, 0.0, -2.82], ["Be", 1.39, -0.81, -2.39], ["Be", 0.0, 1.61, -2.39], ["Be", -1.39, -0.81, -2.39]]}, "notes": {"on all the methods": ["These values are for this defect alone, spread at random, with no clusters or precipitates. The higher concentrations may be far more than the crystal can dissolve.", "Spin–orbit coupling is left out.", "In r²SCAN, the added resistivity at 1e20 per cm³ changes by 1% without the finest mesh of wavevectors, by relaxation times, and by 0.11% if the second neighbours' own force constants come from the strain alone.", "The pure crystal's own force constants and scattering rates were calculated once beforehand, in 112 core-hours, which the runs below leave out."]}, "run_times": ["r²SCAN relaxation in VASP (72 atoms): 874 s on 32 vCPUs (AMD EPYC).", "r²SCAN relaxation in VASP, 2 runs (72 to 192 atoms): 50 to 1,526 s each on 16 vCPUs (AMD EPYC).", "r²SCAN force constants in VASP, 4 runs (72 to 192 atoms): 998 to 2,047 s each on 16 vCPUs (AMD EPYC).", "the change in the force constants, and the supercell's stability, 4 runs: 1 to 2 s each on 4 vCPUs (AMD EPYC, Intel Xeon).", "the T-matrix, and the Boltzmann equation in phono3py, 2 runs: 205 to 265 s each on 16 vCPUs (AMD EPYC, Intel Xeon).", "the scattering's phase shifts, for any resonances, 2 runs: 68 to 110 s each on 16 vCPUs (AMD EPYC, Intel Xeon).", "HSE06 relaxation in VASP (72 atoms): 234 s on 16 vCPUs (Intel Xeon).", "HSE06 force constants in VASP (72 atoms): 1,097 s on 16 vCPUs (Intel Xeon).", "PBEsol relaxation in VASP (72 atoms): 179 s on 16 vCPUs (AMD EPYC).", "PBEsol force constants in VASP (72 atoms): 554 s on 16 vCPUs (AMD EPYC).", "the T-matrix, and the Boltzmann equation in phono3py, with no result: 31 s on 16 vCPUs (AMD EPYC)."]}